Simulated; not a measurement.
{"formula": "Rb6HgS4", "space_group": "P6_3mc", "property": "large polarons", "method": {"name": "r²SCAN+rVV10, by Fröhlich's model and Feynman's solution of it, from the band masses, the Born charges and the vibrations at Γ, with the response to a field in r²SCAN", "program": "dft", "known_error": "In our tests on six simple semiconductors and halides, the electrons' coupling lay within 20% of the value that follows from measurements in five (listed by Devreese, arXiv:cond-mat/0004497) and was half of it in CuCl (whose measured phonon we took from memory), and holes, edges of d or f bands and compounds of Pb, Bi or Po weren't tested."}, "notes": ["Spin–orbit coupling is left out. Where an edge is made of the levels of Hg, other than s levels, it can change that carrier's mass severalfold, and the other values change with the mass.", "Masses are in electron masses, at the polar phonons' energy from each band edge, and α is the Fröhlich coupling. The model leaves out short-range forces, which can trap a carrier whatever its α.", "The remaining notes are on the crystal's structure and ground state.", "The gap in r²SCAN+rVV10 is typically 20 to 30% too narrow, by our tests."], "structure": {"cell": {"a": 10.343, "c": 7.876}, "sites": [["Rb", "6c", 0.1488, 0.8512, 0], ["Rb", "6c", 0.4732, 0.5268, 0.3212], ["Hg", "2b", "1/3", "2/3", 0.6987], ["S", "2b", "1/3", "2/3", 0.0344], ["S", "6c", 0.1937, 0.8063, 0.5999]], "relaxed_in": "r²SCAN+rVV10", "starting_structure": "a calculated one from the Materials Project"}, "values": {"electron_frohlich_coupling": 1.96, "electron_polaron_binding_meV": 53, "electron_polaron_mass_m_e": 0.53, "hole_frohlich_coupling": 7.22, "hole_polaron_binding_meV": null, "hole_polaron_mass_m_e": null, "mean_longitudinal_polar_phonon_meV": 26}, "ground_state": {"method": "r²SCAN+rVV10", "program": "dft", "energy_above_hull_meV_per_atom": 0, "magnetic_order": "none"}, "notes_on_the_results": {"notes": ["ε∞ is 3.63 and ε₀ is 7.51, and 1/ε∞ − 1/ε₀, as a mean over directions, is 0.143. The longitudinal polar modes that screen most lie between 23 and 30 meV.", "Electrons, at Γ: the conductivity mass is 0.37, and α uses ⟨√m⟩² = 0.36. Summed over the polar modes, α is 1.96, and with a mean phonon of 26 meV the length √(ħ/2mω) is 20.0 Å. The polaron is bound by 53.0 meV, and its mass is 0.53.", "Holes, at Γ: the conductivity mass is 3.2, and α uses ⟨√m⟩² = 4.8. Summed over the polar modes, α is 7.22, and with a mean phonon of 26 meV the length √(ħ/2mω) is 5.5 Å. The polaron is bound by 220 meV, and its mass is 120. With the band's anisotropy, the coupling adds to the polaron's mass, to first order, as α = 10.68 would in a round band. By direction and band, the masses run from about 0.63 to 11 or more, so one mass stands for them only roughly. The polaron's binding and mass count as no value, since so strongly coupled a carrier may well trap itself and hop, which a large polaron's model doesn't describe.", "Each band within 0.12 eV of an edge is calculated out to 0.4 Å⁻¹ from it, and interpolated smoothly between the calculated directions. The conductivity mass is from the carriers' mean squared speed in those bands, by Boltzmann's weights. Their kT is set to two fifths of the phonons' energy, so that a parabolic band's current would be carried at that energy.", "For the coupling and the range of masses, a band is taken as a parabola in each direction, which understates α and the polaron's mass where it flattens further out. Where it doesn't reach the phonons' energy, the parabola is fitted where it comes nearest to that, and is rough. In the coupling, a split-off band counts by its Boltzmann factor at 300 K, or is left out if it's over 0.04 eV away and flat in some direction. A polaron's mass is the conductivity mass times the factor that Feynman's whole solution gives for the ellipsoid that best fits its band."]}, "run_times": {"this_property": ["r²SCAN+rVV10 finite-difference Γ-point phonons with their ground state (22 atoms, 36 k-points): 2.7 min on 16 vCPUs (AMD EPYC).", "r²SCAN DFPT permittivity and Born charges with their ground state (22 atoms, 36 k-points, further k-points of its own for the field's response): 36 s on 16 vCPUs (AMD EPYC).", "r²SCAN+rVV10 single point with band energies (22 atoms, 3×3×3 k-mesh, bands at 42 k-points): 21 s on 16 vCPUs (AMD EPYC).", "Together these used 58 vCPU-minutes."]}}